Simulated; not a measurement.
{"formula": "AgZn2AlTe4", "space_group": "I-42m", "property": "Pockels effect", "method": {"name": "r²SCAN perturbation theory for χ⁽²⁾, the Raman tensors and the Born charges, and r²SCAN+rVV10 finite displacements for the vibrations at Γ, in a clamped cell at 0 K and at low optical frequency", "program": "The DFT code, with our own scripts for combining those by Veithen, Gonze and Ghosez's formula", "known_error": "In our tests on ten bulk crystals with gaps over 1.5 eV in r²SCAN, a main entry was typically 16% from the measured one and 0.6 to 1.3 times it, but three or four times off against films of AlN and GaN, and other entries were rougher."}, "notes": ["r is in Voigt's notation, with x, y and z along a, b and c. Symmetry gives the entries that aren't listed, and all change sign in the inverted crystal.", "Each largest value is over all polarisations of the light and directions of the field. The field's sense, which isn't given, is the one that makes r positive, and its parts' signs follow that.", "A field E changes the refractive index n by −n³rE/2.", "The values leave out spin–orbit coupling.", "The remaining notes are on the crystal's structure and ground state.", "r²SCAN+rVV10 puts Cu's and Ag's filled d levels too high, so such a compound's gap is typically 0.6 to 1.1 eV too narrow, and can close.", "With spin–orbit coupling a gap in r²SCAN+rVV10 is usually too narrow, so it needn't be nearer the real one than the gap without."], "caution": "Some of these results are doubtful; see the notes after them.", "values": {"largest_r_pm_per_V": 4.44, "largest_n3r_pm_per_V": 97.0, "largest_n3r_over_the_permittivity_along_the_field_pm_per_V": 9.6, "of_the_largest_r": {"light_polarised": "at θ = 53° from z and φ = 45° from x", "field": "at θ = 57° from z and φ = 45° from x", "electrons_part_pm_per_V": 4.05, "ions_part_pm_per_V": 0.39, "clamped_permittivity_along_the_field": 10.1, "vibrations_that_give_most": [{"frequency_cm-1": 130, "part_pm_per_V": 0.21, "kinetic_energy": "48% on Ag, 36% on Te and 15% on Zn"}, {"frequency_cm-1": 175, "part_pm_per_V": 0.11, "kinetic_energy": "58% on Zn and 42% on Te"}, {"frequency_cm-1": 143, "part_pm_per_V": 0.06, "kinetic_energy": "64% on Te and 33% on Ag"}]}, "r_pm_per_V": {"r41": 3.91, "r63": 3.71}, "electrons_parts_pm_per_V": {"r41": 3.51, "r63": 3.5}, "ions_parts_pm_per_V": {"r41": 0.39, "r63": 0.21}, "refractive_indices_for_light_polarised": {"across c": 2.798, "along c": 2.792}}, "structure": {"cell": {"a": 6.202, "c": 12.132}, "sites": [["Ag", "2a", 0, 0, 0], ["Zn", "4d", 0, 0.5, 0.25], ["Al", "2b", 0, 0, 0.5], ["Te", "8i", 0.2405, 0.2405, 0.3718]], "relaxed_in": "r²SCAN+rVV10", "starting_structure": "a calculated one, made by putting other elements into a structure from the Materials Project or the Crystallography Open Database and relaxing it with the learned potential PET-OMat"}, "ground_state": {"method": "r²SCAN+rVV10", "program": "dft", "energy_above_hull_meV_per_atom": 5, "magnetic_order": "none"}, "notes_on_the_results": {"notes": ["The electrons' response keeps r²SCAN's own gap, which is about 1.6 eV on its k-mesh, though a mesh can miss the band edges. The cell is clamped, as above its acoustic resonances, so the part that a piezoelectric strain adds is left out.", "The product n³r is largest for about the same light and field as r.", "The ratio of n³r to the clamped permittivity along the field is largest for about the same light and field as r.", "The k-points, the basis and the real-space grids leave an error of up to about 8% of the largest entry of χ⁽²⁾ or of the Raman tensors. That is the program's own bound, whose part from the k-points was 2 to 25 times the true error in our tests."]}, "run_times": {"this_property": ["r²SCAN DFPT Raman tensors and χ⁽²⁾ with their ground state, 2 runs (8 atoms): 35 min (5×5×5 k-mesh, 640-point k-mesh for the field's response in a reduced basis) and 40 min (4×4×4 k-mesh, 288-point k-mesh for the field's response in a reduced basis) on 16 vCPUs.", "r²SCAN+rVV10 finite-difference Γ-point phonons with their ground state (8 atoms, 75 k-points): 2.6 min on 16 vCPUs (AMD EPYC).", "r²SCAN DFPT permittivity and Born charges with their ground state (8 atoms, 75 k-points, 672-point k-mesh for the field's response in a reduced basis): 3.8 min on 16 vCPUs (AMD EPYC).", "Together these used 22 vCPU-hours."]}}